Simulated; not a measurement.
{"formula": "TlMnF6", "space_group": "P-1", "property": "magnetocrystalline anisotropy and orbital moments", "method": {"name": "r²SCAN with spin–orbit coupling, in the projected form, by second variation", "program": "dft", "known_error": "Our tests hardly cover such a crystal, and so don't give its error. r²SCAN has no unique form for spins that can tilt. On 60 random magnets with small cells, in the DFT code but with older PAW data and coarser k-meshes, the spin–orbit part in its multicollinear form, which we trust less, differed from the projected form's by a median of 21%, and had the other sign for 6. In the projected form, second variation came within 10% of self-consistent runs for 56 of the 58 of those that had both."}, "notes": ["In the calculated order, spins are opposed in all of the Mn–Mn pairs at 5.07 Å and in none at 5.15 Å. The real crystal's pattern can be another.", "With so heavy an element, second variation can be a third off a self-consistent result.", "None of the insulators with first-row d³ or high-spin d⁵ ions that we set against measurement had a measured anisotropy over 0.3 meV per magnetic atom. Where the calculated one was larger, PBE and r²SCAN have differed by as much as a factor of two or three.", "The anisotropy is for 0 K, and includes the dipolar energy. We haven't tested the orbital moments against measurements.", "An element's sites are numbered as they come in the structure.", "The remaining notes are on the crystal's structure and ground state.", "In our tests on five chlorides and bromides, the gap in r²SCAN with a U was up to 1.5 eV too narrow. We have tested no fluoride, whose gap may be several eV too narrow.", "r²SCAN+U can choose the wrong magnetic order, or give one to a crystal that really has none."], "caution": "Some of these results are doubtful; see the notes after them.", "structure": {"cell": {"a": 5.066, "b": 5.15, "c": 5.579, "alpha": 65.61, "beta": 63.41, "gamma": 62.55}, "sites": [["Tl", "1a", 0, 0, 0], ["Mn", "1h", 0.5, 0.5, 0.5], ["F", "2i", 0.1334, 0.4138, 0.7327], ["F", "2i", 0.2565, 0.8905, 0.2524], ["F", "2i", 0.4257, 0.7273, 0.7242]], "relaxed_in": "r²SCAN+U (U = 1.7 eV on Mn)", "starting_structure": "a calculated one from the Alexandria database"}, "values": {"anisotropy_constant_MJ_per_m3": 1.11, "anisotropy_energy_meV_per_magnetic_atom": 0.77, "easy_axis": "[−0.75 1 −0.66]", "hard_axis": "[1 −0.01 −0.86]", "direction_is_clear_of_the_known_error": null, "orbital_moments_μB": {"spins along [−0.75 1 −0.66]": {"Mn": -0.029}, "spins along [0.23 1 0.35]": {"Mn": -0.007}}}, "ground_state": {"method": "r²SCAN+U", "program": "dft", "energy_above_hull_meV_per_atom": 24, "magnetic_order": "antiferromagnetic"}, "notes_on_the_results": {"notes": ["These values may be far off, even in sign, since it is an insulator whose Mn has 4 of one spin's d orbitals, and none of the other's, over 80% full.", "Spin–orbit coupling is added to the collinear state by second variation. In r²SCAN the spin moments within atomic spheres are Mn ±3.24, F2 ±0.04 μB. This calculation leaves out the U, so its moments and gap differ from the ground state's. Without spin–orbit coupling, and on a rough k-mesh, the gap is about 1.1 eV.", "The easiest direction comes out as [−0.75 1 −0.66]. Spins along [0.23 1 0.35] cost 0.77 meV per magnetic atom more, and along [1 −0.01 −0.86], the hardest, 0.83. The barrier between the first two is K = 1.11 MJ/m³.", "In meV per magnetic atom, the energy along [0.23 1 0.35] less that along [−0.75 1 −0.66] is made of +0.79 from spin–orbit coupling in second variation and −0.02 from the dipolar fields between the atoms (without a sample's shape). Half the change in each element's spin–orbit energy is Tl +0.04, Mn +0.80, F −0.04. That splits what two elements cause together equally between them, and would add up to the first part if second order were exact.", "Orbital moments are means over a site's atoms, projected on orthogonalised (Löwdin) atomic orbitals, in second variation, and positive where parallel to the atom's spin.", "The dipolar part is summed over the spin density of the run without spin–orbit coupling. It leaves out each atom's field on itself, taking an atom to be all the points that lie nearest to it. With touching spheres as the atoms, it would be +0.00 meV per magnetic atom, in place of −0.02.", "In its projected form, r²SCAN sees the spin density only along the direction that is being tested, so a tilt of the spins away from that direction has no exchange field.", "The finest k-mesh has 384 points, with a smearing of 0.05 eV. The directions are compared by their free energies at that smearing. The PAW data and the cutoff, of 627 eV, are the defaults of the DFT code."]}, "run_times": {"this_property": ["r²SCAN single point (16 atoms, 48 k-points, spin-polarised): 40 s on 4 vCPUs (Intel Xeon).", "NumPy and SciPy, dipolar sum over the spin density: 18 s on 4 vCPUs (Intel Xeon).", "r²SCAN single point with force-theorem magnetic anisotropy, continued from the converged state, 2 runs (16 atoms, 48 k-points, spin-polarised): 2.2 min and 7.6 min (384-point k-mesh for the non-self-consistent bands) on 4 vCPUs (Intel Xeon).", "Together these used 43 vCPU-minutes."]}}